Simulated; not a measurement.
{"formula": "Ca6Sb2AsP", "space_group": "P2_1/c", "property": "point defect", "of": {"defect": "O on As's site"}, "method": {"name": "r²SCAN+rVV10 supercell at one k-point, searched from several starting structures in PBEsol, corrected for its size, and set against HSE06's band edges", "program": "VASP 6.6.1, with our DFT code for the band edges and the permittivity, and pydefect 0.10.1 for the correction"}, "notes": ["Charges from +1 to −1 were calculated, in a supercell of 60 atoms whose images lie 10.8 Å apart. There, at one mean-value k-point, away from Γ, VASP relaxed eleven defect structures with PBEsol, and then, with r²SCAN+rVV10, the best at each charge that the defect held. A relaxation stops, often at its first step in the second functional, once it is predicted to gain under 4 meV more in the first or 8 meV in the second, and that gain is counted. One that runs out of steps may have up to 50 meV left. The size correction (after Kumagai and Oba) uses a static permittivity of 16 to 28 by axis.", "O₂ is taken as no richer than at 1000 K and 1 bar, and all else is at 0 K.", "Only the nearest neighbours are listed, so longer bonds may be left out.", "The remaining notes are on the crystal's structure and ground state.", "The gap in r²SCAN+rVV10 is typically 20 to 30% too narrow, by our tests."], "caution": "Some of these results are doubtful; see the notes after them.", "values": {"host_band_gap_eV": 1.69, "stable_charges": [1, 0], "further_charges_may_be_stable": true, "transition_levels": [{"charges": "+1/0", "above_valence_band_eV": null, "below_conduction_band_eV": null}], "formation_energy_with_fermi_level_at_valence_band_top_eV": {"+1": 0.56, "0": null, "-1": 4.46}, "formation_energy_with_fermi_level_in_mid_gap_eV": 1.41, "growth_for_these_energies": {"favours_the_defect": "most", "chemical_potentials_from_elements_at_0_K_eV": {"O": -5.91, "As": -1.74}, "in_equilibrium_with": ["the phases into which the crystal would decompose, in its place", "solid Ca₃As₂ from our own calculations", "solid Ca₁₆Sb₁₁ from Alexandria", "solid Ca₅Sb₂As (structure by analogy)", "solid Ca₄Sb₂O from the Materials Project"]}}, "structure": {"cell": {"a": 7.446, "b": 7.862, "c": 12.933, "beta": 125.13}, "sites": [["Ca", "4e", 0.1357, 0.1926, 0.4413], ["Ca", "4e", 0.251, 0.6976, 0.4402], ["Ca", "4e", 0.3712, 0.0525, 0.2526], ["Sb", "4e", 0.2296, 0.0696, 0.7498], ["As", "2a", 0, 0, 0], ["P", "2d", 0.5, 0, 0.5]], "relaxed_in": "r²SCAN+rVV10", "starting_structure": "a calculated one from the Alexandria database"}, "ground_state": {"method": "r²SCAN+rVV10", "program": "our DFT code", "energy_above_hull_meV_per_atom": 13, "magnetic_order": "none"}, "notes_on_the_results": {"notes": ["Aligned by the mean electrostatic potential, HSE06's valence-band top lies 0.17 eV below r²SCAN+rVV10's, and its conduction-band bottom 0.10 eV above r²SCAN+rVV10's, whose gap is 1.43 eV with the supercell's settings. These values leave out spin–orbit coupling, which narrows the ground state's gap by 0.07 eV. Unless it is said below, a deep level stays put while those edges move, so its depth changes by that edge's shift.", "The level (+1/0) isn't settled: at a charge of 0, the search for a trapped electron found only one that has at most a quarter of its orbital on any one atom, and whose depth this method can't give. It isn't known whether the defect can turn negative.", "At a charge of +1, it has 6 Ca at 2.46 to 2.70 Å, where As had 6 Ca at 2.84 to 2.88 Å, and 2 Ca atoms have moved 0.7 Å off their sites.", "At a charge of −1 it or the atoms near it can rearrange, but the best such structure that was found misses being stable by 0.54 eV where it comes nearest: it has 4 Ca at 2.27 to 2.52 Å, where As had 6 Ca at 2.84 to 2.88 Å (of which 2 Ca are now 3.28 to 3.59 Å away), and lies 0.7 Å off the site.", "These energies put the crystal 13 meV per atom above its competing phases of other formulas, which is within the functional's error, so it is taken as level with them, which narrows the chemical potentials' range or fixes them.", "At a charge of −1 the extra electrons spread widely from each of the search's usual starting structures that settled in PBEsol, whose conduction band lies too low. So four distorted starting structures were relaxed again at a k-point where that band lies 0.10 eV higher. None gave a settled structure with those electrons localised in the gap. A DX centre isn't ruled out.", "These further numbers aren't settled. A state at a charge of 0 isn't counted, since a carrier might trap itself more deeply. If it is counted, then by r²SCAN+rVV10's own states, at +1, 0 and −1, (+1/0) lies 0.08 eV below the conduction-band bottom. At a charge of 0 the search for a trapped electron found one that is bound by 0.07 eV, but only 16% of it lies on its leading atom. The distortion that traps the electron costs 0.58 eV, so that its light would peak at 1.04 eV.", "These numbers aren't settled, and are only for information. With the Fermi level at the valence-band top, the formation energy came out at 2.23 eV or less at a charge of 0. A bound isn't a run's energy, but that of the next charge with a weakly bound carrier added."], "on_the_method": {"known_error": "Twenty donors' levels were 0.15 eV from measured ones on average, but the seven deeper than 0.1 eV were 0.4 off and the worst 1.4; formation energies were 0.5 eV off for Schottky and Frenkel pairs, nearly all in halides, and a like calculation of neutral oxygen vacancies was 0.8 eV off."}}, "run_times": {"this_property": ["Our DFT code, r²SCAN single point (20 atoms, 18 k-points): 20 s on 4 vCPUs (AMD EPYC).", "Our DFT code, r²SCAN single point (20 atoms, 72 k-points): 15 s on 16 vCPUs (AMD EPYC).", "Our DFT code, r²SCAN single point with band energies (20 atoms, 18 k-points, bands at 53 k-points): 15 s on 16 vCPUs (AMD EPYC).", "Our DFT code, r²SCAN single point with band energies (20 atoms, 18 k-points, bands at 5 k-points): 20 s on 4 vCPUs (AMD EPYC).", "Our DFT code, HSE06 single point (20 atoms, 24 k-points): 3.8 min on 32 vCPUs (AMD EPYC).", "Our DFT code, r²SCAN single point with band energies (20 atoms, 36 k-points, bands at 4 k-points): 11 s on 16 vCPUs (AMD EPYC).", "Our DFT code, r²SCAN DFPT Γ-point phonons, permittivity and Born charges with their ground state (20 atoms, 36 k-points, further k-points of its own for the field's response): 3.1 min on 16 vCPUs (Intel Xeon).", "pydefect, finite-size charge corrections, 14 runs: 2 to 5 s each on 4 vCPUs (AMD EPYC), summing to 38 s.", "Its runs, timed or not, include those on the perfect crystal, and any on an element, but not those behind its hull of competing phases."]}}